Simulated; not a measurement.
{"formula": "PdAu2In2", "space_group": "R-3m", "property": "Mössbauer parameters", "of": {"nucleus": "197Au"}, "method": {"name": "r²SCAN", "program": "dft", "known_error": "Those of linear gold(I) were 11 to 38% too small, and those of square-planar gold(III) up to 1.9 mm/s off, most of all where the measured one is near zero."}, "notes": ["Spin–orbit coupling is left out, which can move the gradients at and beside Au and In. In our tests it moved some heavy elements' by next to nothing, and Bi's in Bi₂Se₃ by over half."], "structure": {"cell": {"a": 4.626, "c": 14.889}, "sites": [["Pd", "3a", 0, 0, 0], ["Au", "6c", 0, 0, 0.2013], ["In", "6c", 0, 0, 0.3956]], "relaxed_in": "r²SCAN", "starting_structure": "a calculated one from the Alexandria database"}, "values": {"sites": {"Au": {"isomer_shift_mm_per_s": null, "quadrupole_splitting_mm_per_s": 0.28, "Vzz_1e21_V_per_m2": 2.6, "asymmetry": 0, "Vzz_axis": "along c (along its bonds to In and Pd)"}}}, "ground_state": {"method": "r²SCAN", "program": "dft", "energy_above_hull_meV_per_atom": 91, "magnetic_order": "none"}, "notes_on_the_results": {"notes": ["The parameters are for atoms at rest. Velocities are for the γ ray of 77.3 keV. The splitting has the sign of eQVzz, for the ground level's tabulated quadrupole moment Q of +547 mb (Stone, IAEA, INDC(NDS)-0833, 2021).", "At Au the isomer shift comes out as +0.83 mm/s.", "At Au, a coarser mesh of k-points changes the quadrupole splitting by 0.03 mm/s.", "By Löwdin's projections in the DFT code, Au's d orbitals hold 9.68 electrons, and dxy + dx²−y² − (dxz + dyz)/2 − dz² is 0.00, with z along the axis of Vzz. These counts move charge from anions to cations, so they compare only between sites with like neighbours, and to about 0.03 electron. A positive imbalance makes Vzz more positive, but uneven p orbitals, which aren't counted, often outweigh it.", "The isomer shift is against a source in Pt, from the density at the nucleus by a straight line that is fitted to the measured shifts of 12 sites. It misses those by nearly a fifth of their range, so the shift isn't given as a value."]}, "run_times": {"this_property": ["r²SCAN single point with electric field gradients (5 atoms, 5,324 k-points): 2.2 min on 4 vCPUs (Intel Xeon).", "r²SCAN single point with electric field gradients on a coarser k-mesh as a check (5 atoms, 1,960 k-points): 21 s on 4 vCPUs (Intel Xeon).", "r²SCAN single point (5 atoms, 11×11×11 k-mesh): 21 s on 4 vCPUs (AMD EPYC).", "Together these used 12 vCPU-minutes."]}}